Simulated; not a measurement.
{"formula": "LaY3Co", "space_group": "C2/m", "property": "plasma frequency and Fermi velocity", "method": {"name": "r²SCAN", "program": "The DFT code and BoltzTraP2 26.3.1", "known_error": "In our tests on 28 metals, its plasma frequencies missed the measured ones by 13% in the median and were mostly too high, most of all in the magnets Fe and FeSn, at 1.7 and 2.6 times the measured."}, "notes": ["BoltzTraP2 interpolated the bands from 1550 irreducible k-points. The sums over the Fermi surface are at 300 K, without spin–orbit coupling. The plasma frequency is Drude's, unscreened. All electrons are taken to have one mean free path λ, which isn't calculated. Correlations that make electrons heavier are left out.", "These are the figures of the magnetic order that is given, and can change much with that order.", "The remaining notes are on the crystal's structure and ground state.", "r²SCAN puts the magnetic metals Cr, Fe and Co too low in energy beside many of their compounds, so one that has been made can seem unstable, most of all where that element is among its competing phases."], "caution": "The crystal's structure or ground state is in some doubt; see the notes after the results.", "structure": {"cell": {"a": 11.608, "b": 8.499, "c": 8.315, "beta": 133.65}, "sites": [["La", "4i", 0.0329, 0, 0.3198], ["Y", "4i", 0.4534, 0, 0.7518], ["Y", "8j", 0.2487, 0.2959, 0.7928], ["Co", "4i", 0.2456, 0, 0.8911]], "relaxed_in": "r²SCAN", "starting_structure": "a calculated one from the Alexandria database"}, "values": {"plasma_frequency_eV": 1.92, "rms_fermi_velocity_1e5_m_per_s": 2.26, "resistivity_times_mean_free_path_1e-16_ohm_m2": 32.0, "lowest_plasma_frequency_eV": 1.84, "highest_plasma_frequency_eV": 1.96, "resistivity_times_mean_free_path_along_best_axis_1e-16_ohm_m2": 30.7, "resistivity_times_mean_free_path_along_worst_axis_1e-16_ohm_m2": 34.0, "spin_polarisation_of_current_percent": -10}, "ground_state": {"method": "r²SCAN", "program": "dft", "energy_above_hull_meV_per_atom": 14, "magnetic_order": "ferromagnetic", "kind_of_order_is_decided_in_this_method": false}, "notes_on_the_results": {"notes": ["The plasma frequency is 1.84 eV at 13° from the normal to the ab plane and 1.96 across that direction, with a root mean square of 1.92.", "The resistivity times λ is 30.7 × 10⁻¹⁶ Ω m² at 16° from a, 31.6 along b and 34.0 at 16° from the normal to the ab plane, with a harmonic mean of 32.0.", "The mean plasma frequency is 1.29 eV for the majority spin and 1.43 eV for the minority spin, which add in squares. In these sums the two spins have 0.41 and 0.41 states per eV and atom, with root-mean-square velocities of 2.15 and 2.37 × 10⁵ m/s. With one relaxation time, the current's spin polarisation is 10%, in favour of the minority spin.", "The remaining notes are on the crystal's structure and ground state.", "The magnetic order is undecided, since a rougher run with opposed spins, which are slight within the atomic spheres, ended near or below parallel spins and wasn't followed up. DFT often gives a metal weak moments that the real one lacks, so this one's may not be real."]}, "run_times": {"this_property": ["r²SCAN single point with band energies, 8 runs (10 atoms, 288 k-points, spin-polarised): from 35 s (bands at 78 k-points) to 92 s (bands at 775 k-points) on 16 vCPUs (AMD EPYC), summing to 11 min.", "BoltzTraP2, band interpolation and Boltzmann transport, 4 runs (10 atoms, 15 bands): from 5 s (78 irreducible k-points) to 13 s (1,550 irreducible k-points) on 4 vCPUs (AMD EPYC), summing to 31 s.", "Together these used 2.9 vCPU-hours."]}}